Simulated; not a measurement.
{"formula": "MgHfGa6", "space_group": "P4/mmm", "property": "relaxed structure and formation energy", "method": {"name": "r²SCAN", "program": "dft", "known_error": "On alloys and other crystals with few anions or none in our tests, it missed measured formation enthalpies by 0.05 eV per atom and volumes by 1.5% on average. Its competing phases and elements may have used any of our builds. Put on one zero, their energies agreed within 0.13 meV per atom in nine of ten, but about one magnetic run in fifty ended in another state."}, "notes": ["A learned potential took the relaxation's first steps, and DFT finished it. No distortion of lower symmetry was looked for, except any that an order of spins or orbitals brings, so the crystal may be unstable against one.", "The values with spin–orbit coupling rest on a further run, with no atom moved. All the others leave it out.", "The hull is built from a list of measured and predicted phases of these elements, in the same method. Most of those were relaxed by a learned potential and then loosely by DFT, which in a few left the potential's cell as it was.", "In our tests the cohesive energies of 22 transition metals missed by 0.4 eV per atom on average, and a compound carries its elements' errors in proportion.", "The states at the Fermi level are averaged over about 0.1 eV.", "A label such as Ga1 counts that element's sites, in the structure's order.", "The formation energy is relative to hcp Mg, hcp Hf and α-Ga.", "Our list of phases has no other structure of this formula, so none was compared."], "values": {"formation_energy_eV_per_atom": -0.192, "energy_above_hull_meV_per_atom": 74, "cohesive_energy_eV_per_atom": 3.33, "band_gap_eV": 0.0, "states_at_fermi_level_per_eV_per_atom": 0.35, "unenhanced_sommerfeld_coefficient_mJ_per_K2_per_mol_of_atoms": 0.83, "density_g_per_cm3": 7.58, "volume_Å3_per_atom": 17.02, "magnetic_order": "none", "formation_energy_with_spin_orbit_eV_per_atom": -0.191, "band_gap_with_spin_orbit_eV": 0.0, "states_at_fermi_level_with_spin_orbit_per_eV_per_atom": 0.35, "dimensions_of_bonding": 3, "is_polar": false, "nearest_neighbours_Å": {"Mg–Ga": 2.86, "Ga–Ga": 2.87, "Hf–Ga": 2.89}, "neighbours": {"Mg": "12 Ga (8 at 2.86 and 4 at 2.92 Å) [cuboctahedron]", "Hf": "12 Ga (8 at 2.89 and 4 at 2.92 Å) [cuboctahedron]", "Ga1": "8 Ga at 2.87 Å, 2 Mg at 2.92 Å and 2 Hf at 2.92 Å [cuboctahedron]", "Ga2": "2 Mg at 2.86 Å, 8 Ga (4 at 2.87, 2 at 2.88 and 2 at 2.95 Å) and 2 Hf at 2.89 Å [cuboctahedron]"}, "shortest_distances_of_other_pairs_Å": {"Mg–Mg": 4.0, "Hf–Hf": 4.0}, "lowest_mixture_of_other_formulas": [{"formula": "HfGa3", "space_group": "I4/mmm", "share_of_atoms": 0.5, "formation_energy_eV_per_atom": -0.412, "structure_is_from": "the Materials Project"}, {"formula": "Mg2Ga5", "space_group": "I4/mmm", "share_of_atoms": 0.438, "formation_energy_eV_per_atom": -0.137, "structure_is_from": "the Materials Project"}, {"formula": "Ga", "share_of_atoms": 0.062}], "energy_above_that_mixture_meV_per_atom": 74}, "structure": {"cell": {"a": 5.835, "c": 3.999}, "sites": [["Mg", "1a", 0, 0, 0], ["Hf", "1c", 0.5, 0.5, 0], ["Ga", "2f", 0, 0.5, 0], ["Ga", "4k", 0.2471, 0.2471, 0.5]], "relaxed_in": "r²SCAN", "before_relaxation": {"source": "a calculated one from the Alexandria database", "space_group": "P4/mmm", "cell": {"a": 5.878, "c": 4.092}, "sites": [["Mg", "1a", 0, 0, 0], ["Hf", "1c", 0.5, 0.5, 0], ["Ga", "2f", 0, 0.5, 0], ["Ga", "4k", 0.2475, 0.2475, 0.5]]}}, "notes_on_the_results": {"notes": ["No lower state came from starting with parallel or opposed spins."]}, "run_times": {"relaxation_and_ground_state": ["The learned potential PET-MAD, first guess at the structure, which DFT may not use (8 atoms): 13 s on 4 vCPUs (AMD EPYC).", "r²SCAN single point, 10 runs: from 7 s (8 atoms, 216 k-points, light settings) to 17 s (8 atoms, 648 k-points) on 4 vCPUs (AMD EPYC), summing to 1.9 min.", "r²SCAN single point (16 atoms, 160 k-points, spin-polarised, light settings): 11 s on 16 vCPUs (AMD EPYC).", "r²SCAN relaxation (8 atoms, 300 k-points, 5 steps): 14 s on 4 vCPUs (AMD EPYC).", "r²SCAN relaxation (8 atoms, 648 k-points, 5 steps): 14 s on 16 vCPUs (AMD EPYC).", "r²SCAN single point with band energies (8 atoms, 320 k-points, bands at 163 k-points): 17 s on 4 vCPUs (AMD EPYC).", "r²SCAN single point with density of states (8 atoms, 128 k-points, 1,024-point k-mesh for the density of states): 13 s on 4 vCPUs (AMD EPYC).", "r²SCAN+SOC single point with density of states (8 atoms, 128 k-points, 1,024-point k-mesh for the density of states): 18 s on 16 vCPUs (AMD EPYC).", "Together these used 23 vCPU-minutes."]}}